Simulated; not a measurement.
{"formula": "Ag2SiSe3", "space_group": "P2_1/c", "property": "Seebeck coefficient against doping and temperature", "of": {"carriers": "electrons"}, "method": {"name": "Boltzmann equation at a constant relaxation time, on r²SCAN's bands with spin–orbit coupling", "program": "The DFT code and BoltzTraP2 26.3.1", "known_error": "In our only tests with gaps over 1 eV in r²SCAN, on three oxides and TiCoSb, whose gaps reach 2.2 eV, it fell short of all 14 measured coefficients, typically by a third. Our checks add no k-points between the lines that a note describes, so a value can occasionally be off by several times what they show, above all where many bands cross near an edge, as in a supercell."}, "notes": ["Each mass is that of one parabolic band with as many electrons and the same conductivity or Seebeck coefficient.", "The values without an axis are for grains of all orientations side by side. In so low a symmetry the axes are the conductivity's principal ones, which are found anew at each doping and temperature.", "While one sign of carrier conducts, the coefficient depends on how the relaxation time changes with energy, and not on its length. The second set of values has scattering in proportion to the density of states, which in doped crystals missed measurements by more, nearly always falling short, and sometimes had the wrong sign.", "Doping only moves the Fermi level in the static crystal's bands, which is crude at 10²¹ per cm³. Phonon drag and polarons are left out, and whether the crystal can be so doped or so heated isn't calculated.", "The remaining notes are on the crystal's structure and ground state.", "r²SCAN puts Cu's and Ag's filled d levels too high, so such a compound's gap is typically 0.6 to 1.1 eV too narrow, and can close."], "caution": "Some of these results are doubtful; see the notes after them.", "structure": {"cell": {"a": 6.865, "b": 6.967, "c": 13.838, "beta": 117.86}, "sites": [["Ag", "4e", 0.013, 0.1344, 0.3654], ["Ag", "4e", 0.266, 0.5412, 0.7605], ["Si", "4e", 0.341, 0.6551, 0.4993], ["Se", "4e", 0.0387, 0.7473, 0.8476], ["Se", "4e", 0.3448, 0.1772, 0.0239], ["Se", "4e", 0.3874, 0.6964, 0.1523]], "relaxed_in": "r²SCAN", "starting_structure": "a guess, made by putting other elements into another crystal's structure, and relaxing or resizing it with learned potentials"}, "values": {"net_doping_per_cm3": [1e+18, 1e+19, 1e+20, 1e+21], "seebeck_coefficient_microvolt_per_K": {"300 K": [-272, -106, -28, null], "600 K": [-364, -179, -59, null], "900 K": [-422, -233, -96, null]}, "seebeck_coefficient_with_scattering_by_density_of_states_microvolt_per_K": {"300 K": [-224, -68, -5, null], "600 K": [-308, -127, -11, null], "900 K": [-359, -170, -23, null]}, "seebeck_coefficient_by_axis_microvolt_per_K": {"best conducting": {"300 K": [-273, -107, -31, null], "600 K": [-366, -182, -64, null], "900 K": [-426, -237, -101, null]}, "second": {"300 K": [-272, -106, -27, null], "600 K": [-363, -178, -56, null], "900 K": [-421, -231, -94, null]}, "third": {"300 K": [-271, -105, -25, null], "600 K": [-362, -177, -53, null], "900 K": [-418, -229, -90, null]}}, "conductivity_over_relaxation_time_1e18_per_ohm_m_s": {"300 K": [0.15, 1.4, 10, null], "600 K": [0.14, 1.3, 9.9, null], "900 K": [0.13, 1.2, 9.1, null]}, "conductivity_over_relaxation_time_by_axis_1e18_per_ohm_m_s": {"best conducting": {"300 K": [0.17, 1.6, 12, null], "600 K": [0.16, 1.5, 12, null], "900 K": [0.14, 1.4, 11, null]}, "second": {"300 K": [0.14, 1.3, 9.6, null], "600 K": [0.13, 1.3, 9.1, null], "900 K": [0.12, 1.1, 8.4, null]}, "third": {"300 K": [0.14, 1.3, 9.0, null], "600 K": [0.13, 1.2, 8.7, null], "900 K": [0.12, 1.1, 8.0, null]}}, "undoped_seebeck_coefficient_microvolt_per_K": {"600 K": -782, "900 K": -548}, "undoped_seebeck_coefficient_with_scattering_by_density_of_states_microvolt_per_K": {"600 K": -922, "900 K": -597}, "undoped_seebeck_coefficient_by_axis_microvolt_per_K": {"best conducting": {"600 K": -768, "900 K": -555}, "second": {"600 K": -743, "900 K": -516}, "third": {"600 K": -840, "900 K": -573}}, "undoped_conductivity_over_relaxation_time_1e18_per_ohm_m_s": {"600 K": 0.00011, "900 K": 0.0083}, "undoped_conductivity_over_relaxation_time_by_axis_1e18_per_ohm_m_s": {"best conducting": {"600 K": 0.00013, "900 K": 0.0094}, "second": {"600 K": 0.00011, "900 K": 0.0078}, "third": {"600 K": 0.00011, "900 K": 0.0076}}, "undoped_carriers_of_each_sign_per_cm3": {"600 K": 750000000000000.0, "900 K": 6.1e+16}, "fermi_level_above_the_conduction_band_bottom_eV": {"300 K": [-0.01, 0.08, 0.36, null], "600 K": [-0.09, 0.06, 0.34, null], "900 K": [-0.19, 0.01, 0.31, null]}, "conductivity_mass_in_electron_masses": {"300 K": [0.19, 0.2, 0.28, null], "600 K": [0.2, 0.21, 0.29, null], "900 K": [0.22, 0.23, 0.31, null]}, "seebeck_mass_in_electron_masses": {"300 K": [0.18, 0.18, 0.2, null], "600 K": [0.18, 0.19, 0.21, null], "900 K": [0.19, 0.2, 0.24, null]}, "highest_power_factor_over_relaxation_time_1e10_W_per_m_K2_s": {"300 K": 1.7, "600 K": 4.5, "900 K": 12}, "doping_at_that_power_factor_per_cm3": {"300 K": 6e+18, "600 K": 2e+19, "900 K": 3e+20}, "seebeck_coefficient_at_that_power_factor_microvolt_per_K": {"300 K": -134, "600 K": -137, "900 K": -81}, "with_a_coefficient_of_at_least_100_microvolt_per_K": {"highest_power_factor_over_relaxation_time_1e10_W_per_m_K2_s": {"900 K": 8.2}, "doping_at_that_power_factor_per_cm3": {"900 K": 9e+19}, "seebeck_coefficient_at_that_power_factor_microvolt_per_K": {"900 K": -101}}, "gap_of_these_bands_eV": 1.13}, "ground_state": {"method": "r²SCAN", "program": "dft", "energy_above_hull_meV_per_atom": 18, "magnetic_order": "none"}, "notes_on_the_results": {"notes": ["The bands have a gap of 1.13 eV, against a gap of 1.14 eV without spin–orbit coupling.", "The sums count the calculated bands' states within 1.2 eV of the band edges, with BoltzTraP2's limit on the Fermi function's argument (fd._FD_XMAX) set to 60. For the second set, our script finds the mean squared velocity at each energy in bins of 0.005 meV, on up to eight randomly shifted k-meshes.", "BoltzTraP2 interpolated the bands from 832 k-points that symmetry leaves distinct, and misses further points near the edges by about 2 meV. The crystal's lattice planes lie up to 12.2 Å apart, so each k-point near a band edge was put on a line of 16 across the zone, at right angles to those planes. As a check, the sums were repeated with lines of half as many, and with a Fourier series that is smoother from one line to the next, each time with other random shifts. That changes the given tables of Seebeck coefficients and conductivities by 5% or less, with a coefficient's size taken as at least 86 μV/K and at most 500.", "The undoped values hang on the gap, and the coefficient above all on the assumption that electrons and holes have the same relaxation time. At 600 and 900 K they hold only for a perfect crystal, since a real one's defects can outnumber so few carriers. At 300 K so few carriers cross the gap that they aren't given.", "A null Seebeck coefficient at one doping is where the Fermi level would lie over 0.5 eV beyond the gap, which wasn't calculated.", "The highest power factor is sought among the dopings of 10¹⁷ to 10²¹ per cm³ that give the coefficient the carriers' own sign, and leave the Fermi level within 0.5 eV of the gap. At 900 K it is still rising at one of those limits. At 900 K its coefficient is under 100 μV/K in size, so the carriers' own conduction of heat would leave a poor thermoelectric.", "The remaining notes are on the crystal's structure and ground state.", "An estimate puts this formula's other structure higher. It rests on a stored DFT result in the DFT code's r²SCAN+rVV10, shifted by a fit to the scale of the DFT code's r²SCAN. Only the shift depends on a structure that a learned potential relaxed."]}, "run_times": {"this_property": ["r²SCAN+SOC single point with band energies, 4 runs (24 atoms, 18 k-points): from 56 s (bands at 5 k-points) to 2.6 min (bands at 103 k-points) on 16 vCPUs (Intel Xeon), summing to 7.4 min.", "r²SCAN+SOC single point with band energies, 6 runs (24 atoms, 18 k-points): from 3.1 min to 15 min (both of those: bands at 114 k-points) on 16 vCPUs (Intel Xeon), summing to 45 min.", "BoltzTraP2, band interpolation and Boltzmann transport, 3 runs (24 atoms, 13 bands): from 13 s to 21 s (both of those: 832 irreducible k-points) on 4 vCPUs (Intel Xeon), summing to 50 s.", "Together these used 14 vCPU-hours."]}}